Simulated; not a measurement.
{"material": "Pm-3n Mo₃Si(100) on Im-3m Mo(100)", "family": "joints between two conductors", "design": {"substrate": "Mo", "film": "Mo3Si", "fit": 1}, "method": "One abrupt interface between two stoichiometric slabs in vacuum, at 0 K, with the film strained to the substrate. Each crystal was relaxed beforehand in r²SCAN+rVV10 in VASP. The learned potential PET-MAD ranked its faces and endings, and with D3 chose the arrangement, and but for a ferromagnet set the film's thinning and inner displacements and each slab's far face, which DFT holds as they are. r²SCAN+rVV10 in our DFT code (PAW, 480 eV, dipole correction) relaxed up to 6 Å on each side of the interface, and the same atoms of each slab alone, for up to three pairs of endings. The values are those of the pair with the highest work of separation less what its two cuts cost in the potential.", "check_against_measurements": {"summary": "The works were compared with published values for 30 pairs. The 6 pairs of solid elements, whose values rest on estimated surface energies, were 0.27 J/m² off (root mean square), but the 24 of a metal on a carbide, nitride or boride, mostly measured as liquid drops and then raised by 28% (the median by which the solid metals' calculated surface energies exceed their liquids' measured surface tensions), were 1.3 J/m² too high on average, and their differences hardly beat predicting none (1.15 against 1.26 J/m²). The work functions of 41 faces, nearly all of elements, were 0.31 eV off, and 0.11 eV too low on average. Works between other compounds, and the distance, are unchecked. About a fifth of the library was added after this comparison: most of its magnets, ordered alloys and semimetals, every crystal of over 24 atoms, and those with Pr, Nd or a noble gas.", "properties": {"work of separation": {"bar": "missed, with an error in a change of 1.18 J/m², against a bar of 0.45 and 1.44 for predicting no change", "least_change_taken_as_resolved": "1.45 J/m²"}, "contact potential": {"bar": "missed, with an error in a change of 0.41 eV, against a bar of 0.30 and 0.82 for predicting no change", "least_change_taken_as_resolved": "0.45 eV"}}}, "known_limit": "Where a line on other endings gives only their values, their warnings weren't printed. Such an ending may have a field, charge in its bands, next to no gap or rearranged atoms, as about half of those in a test of junctions did.", "warnings": ["Nothing tests whether the two crystals would react, or whether this interface could be grown. Other faces, endings or oxygen contents can give very different values."], "substrate": {"formula": "Mo", "space_group": "Im-3m", "lattice_lengths_A": [3.149, 3.149, 3.149], "face": "(100)", "cells_in_the_ending": 1, "outer_planes_before_relaxing": "Mo, Mo at 1.6 Å", "bare_work_function_eV": 3.89}, "film": {"formula": "Mo3Si", "space_group": "Pm-3n", "lattice_lengths_A": [4.884, 4.884, 4.884], "face": "(100)", "cells_in_the_ending": 1, "outer_planes_before_relaxing": "Mo, Mo₂Si at 1.2 Å, Mo at 2.4 Å", "bare_work_function_eV": 3.95}, "fit": "2 cells of Mo₃Si(100) on 5 of Mo(100), with [01-1] along [02-1], in 49.6 Å² and 80 atoms; the film is strained by +1.9% and +1.9% in the plane and −0.6% along its normal", "values": {"work_of_separation_J_per_m2": 5.01, "shortest_distance_across_A": 2.38, "contact_potential_eV": 0.06}, "standard_errors": {}, "definitions": {"work_of_separation_J_per_m2": "The energy to part the interface into two relaxed slabs, with the film still strained.", "shortest_distance_across_A": "The shortest distance between an atom of the substrate and one of the film.", "contact_potential_eV": "The film's work function less the substrate's, on the bare faces that join."}, "search": ["the learned potential PET-MAD, with D3's dispersion, relaxed 32 placings of 2 pairs of endings, and has a work of separation of 5.22 J/m² for this one", "Mo₃Si ends, before relaxing and in one cell of its face, in Mo, Mo₂Si at 1.2 Å, Mo at 2.4 Å"], "other_endings": ["in the same DFT with Mo₃Si ending in Mo₂Si, Mo at 1.2 Å, Mo₂Si at 2.4 Å, which ranks 0.42 J/m² behind: contact potential +0.77 eV and work of separation 4.60 J/m²"], "bonding": "shortest distance across 2.38 Å (Mo–Mo, the film's atom first); contacts within 1.17 times their covalent radii and 0.7 Å of both atoms' shortest: Mo–Mo 34.3 per nm² at 2.38–3.07 Å, Si–Mo 6.1 per nm² at 2.55–2.86 Å", "structure": {"cell_A": [[3.149, 6.298, 0.0], [-6.298, 3.149, 0.0], [0.0, 0.0, 35.84]], "symbols": "Mo Mo Mo Mo Mo Mo Mo Mo Mo Mo Mo Mo Mo Mo Mo Mo Mo Mo Mo Mo Mo Mo Mo Mo Mo Mo Mo Mo Mo Mo Mo Mo Mo Mo Mo Mo Mo Mo Mo Mo Mo Mo Si Mo Mo Mo Si Mo Mo Mo Si Mo Mo Mo Si Mo Mo Mo Si Mo Mo Mo Si Mo Mo Mo Si Mo Mo Mo Si Mo Mo Mo Si Mo Mo Mo Si Mo", "substrate_atoms": 40, "positions_from_the_learned_potential_A": [[-1.56, 4.73, 6.51], [-3.15, 3.15, 7.87], [-1.57, 4.72, 9.53], [-3.15, 3.15, 11.06], [-1.57, 4.73, 12.6], [-3.17, 3.17, 14.22], [-1.58, 4.79, 15.63], [-3.22, 3.71, 17.53], [-1.56, 7.88, 6.51], [-3.15, 6.3, 7.87], [-1.57, 7.87, 9.53], [-3.15, 6.3, 11.06], [-1.57, 7.88, 12.66], [-3.14, 6.31, 14.18], [-1.46, 7.96, 15.8], [-2.84, 6.5, 17.25], [-4.71, 4.73, 6.51], [-6.29, 3.15, 7.87], [-4.72, 4.72, 9.53], [0.0, 0.0, 11.06], [-4.72, 4.73, 12.65], [-6.29, 3.15, 14.23], [-4.81, 4.82, 15.78], [-6.08, 3.2, 17.48], [1.58, 4.73, 6.51], [0.0, 3.15, 7.87], [1.58, 4.72, 9.53], [0.0, 3.15, 11.06], [1.58, 4.72, 12.66], [-0.03, 3.12, 14.2], [1.68, 4.64, 15.78], [-0.6, 3.14, 17.31], [-1.56, 1.58, 6.51], [0.0, 6.3, 7.87], [-1.57, 1.58, 9.53], [0.0, 6.3, 11.06], [-1.58, 1.57, 12.68], [0.02, 6.29, 14.2], [-1.68, 1.46, 15.87], [0.32, 5.8, 17.41], [-0.95, 0.78, 29.21], [-3.36, 8.0, 29.21], [-4.52, 3.6, 29.33], [1.0, 2.81, 28.42], [-5.69, 3.21, 26.98], [-3.34, 3.99, 26.98], [-1.37, 2.03, 27.0], [0.99, 2.81, 25.88], [-0.98, 0.85, 24.63], [-3.34, 7.93, 24.63], [-4.52, 3.6, 24.63], [0.99, 2.81, 23.43], [-5.71, 3.21, 22.22], [-3.34, 3.99, 22.24], [-1.36, 2.0, 22.23], [1.02, 2.78, 21.01], [-1.01, 0.84, 19.78], [-3.35, 7.95, 19.83], [-4.55, 3.59, 19.83], [-4.95, 5.84, 18.55], [-2.52, 5.51, 29.21], [-1.78, 3.27, 29.21], [0.21, 5.17, 29.33], [-0.58, 7.54, 28.42], [-0.97, 4.78, 26.98], [1.38, 5.57, 26.98], [-2.94, 6.75, 27.0], [-0.58, 7.54, 25.88], [-2.55, 5.57, 24.63], [-1.76, 3.21, 24.63], [0.21, 5.18, 24.63], [-0.58, 7.54, 23.43], [-0.97, 4.77, 22.26], [1.38, 5.57, 22.24], [-2.95, 6.76, 22.22], [-0.61, 7.55, 21.01], [-2.49, 5.56, 19.86], [-1.78, 3.21, 19.91], [0.23, 5.13, 19.91], [-0.68, 7.74, 18.54]], "relaxed_positions_A": [[-1.56, 4.73, 6.51], [-3.15, 3.15, 7.87], [-1.57, 4.72, 9.53], [-3.15, 3.15, 11.06], [-1.58, 4.73, 12.63], [-3.16, 3.17, 14.2], [-1.59, 4.79, 15.69], [-3.15, 3.85, 17.56], [-1.56, 7.88, 6.51], [-3.15, 6.3, 7.87], [-1.57, 7.87, 9.53], [-3.15, 6.3, 11.06], [-1.56, 7.89, 12.67], [-3.14, 6.31, 14.18], [-1.44, 7.99, 15.8], [-2.87, 6.62, 17.32], [-4.71, 4.73, 6.51], [-6.29, 3.15, 7.87], [-4.72, 4.72, 9.53], [0.0, 0.0, 11.06], [-4.73, 4.73, 12.65], [-6.3, 3.14, 14.21], [-4.82, 4.83, 15.78], [-6.03, 3.16, 17.52], [1.58, 4.73, 6.51], [0.0, 3.15, 7.87], [1.58, 4.72, 9.53], [0.0, 3.15, 11.06], [1.58, 4.7, 12.66], [-0.05, 3.11, 14.19], [1.64, 4.6, 15.75], [-0.63, 2.94, 17.27], [-1.56, 1.58, 6.51], [0.0, 6.3, 7.87], [-1.57, 1.58, 9.53], [0.0, 6.3, 11.06], [-1.59, 1.56, 12.68], [0.01, 6.26, 14.19], [-1.75, 1.35, 15.84], [0.3, 5.7, 17.49], [-0.84, 0.81, 29.24], [-3.25, 8.02, 29.24], [-4.41, 3.63, 29.35], [1.11, 2.84, 28.45], [-5.59, 3.23, 27.01], [-3.23, 4.02, 27.01], [-1.26, 2.05, 27.03], [1.1, 2.84, 25.91], [-0.87, 0.88, 24.66], [-3.23, 7.96, 24.66], [-4.41, 3.63, 24.66], [1.11, 2.82, 23.46], [-5.58, 3.25, 22.26], [-3.25, 4.03, 22.26], [-1.27, 2.04, 22.26], [1.11, 2.82, 21.05], [-0.91, 0.88, 19.82], [-3.27, 7.94, 19.84], [-4.45, 3.6, 19.87], [-4.97, 5.83, 18.6], [-2.41, 5.53, 29.24], [-1.67, 3.3, 29.24], [0.32, 5.2, 29.35], [-0.47, 7.56, 28.45], [-0.86, 4.81, 27.01], [1.49, 5.59, 27.01], [-2.83, 6.78, 27.03], [-0.47, 7.56, 25.91], [-2.44, 5.6, 24.66], [-1.65, 3.23, 24.66], [0.31, 5.2, 24.66], [-0.48, 7.59, 23.45], [-0.84, 4.81, 22.3], [1.48, 5.59, 22.29], [-2.83, 6.79, 22.25], [-0.48, 7.57, 20.99], [-2.4, 5.59, 19.88], [-1.62, 3.23, 19.91], [0.33, 5.16, 19.98], [-0.57, 7.81, 18.49]], "largest_force_eV_per_A": 0.057}, "run_times": ["structure search with the learned potential PET-MAD and D3 (80 atoms): 175 s on 16 vCPUs (AMD EPYC).", "r²SCAN+rVV10 relaxation of a slab in our DFT code, 5 runs (40 to 80 atoms): 23 to 113 s each on 16 vCPUs (AMD EPYC, Intel Xeon).", "r²SCAN+rVV10 single point of a slab in our DFT code, 5 runs (40 to 80 atoms): 23 to 294 s each on 16 vCPUs (AMD EPYC, Intel Xeon)."]}